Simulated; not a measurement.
{"formula": "C13H7Cl2N2O2", "space_group": "P-1", "property": "effective masses", "method": {"name": "r²SCAN+rVV10 without spin–orbit coupling or phonons, as the bare bands' conductivity masses, averaged over each edge's carriers at 300 K", "program": "The DFT code and BoltzTraP2 26.3.1"}, "notes": ["A carrier's mass is the harmonic mean over directions.", "The distance to the next band is the least at one k-point, among the states within 0.1 eV of the edge.", "The moments are held in their order, which a real crystal may have lost at 300 K. Another order, even of nearly the same energy, can halve or double a heavy mass.", "Values are capped at 50 mₑ. A heavier mass is only rough, and the interpolation's noise can make it far too light.", "Coordinates of k are in the reciprocal axes of the conventional cell.", "The remaining notes are on the crystal's structure and ground state.", "r²SCAN+rVV10 can choose the wrong magnetic order, or give one to a crystal that really has none."], "caution": "Some of these results are doubtful; see the notes after them.", "values": {"electron_mass_mₑ": 11, "electron_masses_by_direction_mₑ": {"along b": 3.8, "at 19° from the normal to the bc plane": "over 50", "normal to the ab plane": "over 50"}, "electron_density_of_states_mass_mₑ": 11, "effective_density_of_conduction_states_at_300_K_per_cm3": 8.6e+20, "conduction_bottom_at": "zone-boundary point k = (0, 0.5, 0)", "distance_to_the_next_conduction_band_of_its_spin_eV": 1.54, "hole_mass_mₑ": 26, "hole_masses_by_direction_mₑ": {"along b": 9.3, "at 20° from the normal to the bc plane": "over 50", "normal to the ab plane": "over 50"}, "hole_density_of_states_mass_mₑ": 13, "effective_density_of_valence_states_at_300_K_per_cm3": 1.1e+21, "valence_top_at": "Γ", "distance_to_the_next_valence_band_of_its_spin_eV": 0.57}, "structure": {"cell": {"a": 7.452, "b": 7.993, "c": 11.232, "alpha": 87.16, "beta": 70.93, "gamma": 69.36}, "sites": [["C", "2i", 0.0131, 0.2332, 0.4287], ["C", "2i", 0.0973, 0.9605, 0.3087], ["C", "2i", 0.0964, 0.9831, 0.7033], ["C", "2i", 0.1522, 0.0663, 0.374], ["C", "2i", 0.1489, 0.0885, 0.7788], ["C", "2i", 0.1817, 0.7071, 0.5786], ["C", "2i", 0.2029, 0.3138, 0.8573], ["C", "2i", 0.2227, 0.4732, 0.8806], ["C", "2i", 0.2339, 0.173, 0.9351], ["C", "2i", 0.2345, 0.8157, 0.6429], ["C", "2i", 0.2754, 0.4853, 0.9871], ["C", "2i", 0.286, 0.1835, 0.041], ["C", "2i", 0.3062, 0.3438, 0.0656], ["H", "2i", 0.0547, 0.315, 0.4813], ["H", "2i", 0.1955, 0.5832, 0.8209], ["H", "2i", 0.303, 0.0172, 0.3814], ["H", "2i", 0.2914, 0.6082, 0.0096], ["H", "2i", 0.2915, 0.578, 0.5348], ["H", "2i", 0.31, 0.0723, 0.1001], ["H", "2i", 0.3473, 0.3591, 0.1474], ["O", "2i", 0.1161, 0.3506, 0.6702], ["O", "2i", 0.2137, 0.884, 0.9304], ["N", "2i", 0.1512, 0.258, 0.7601], ["N", "2i", 0.2, 0.0338, 0.8845], ["Cl", "2i", 0.2781, 0.7575, 0.2369], ["Cl", "2i", 0.4819, 0.743, 0.6449]], "relaxed_in": "r²SCAN+rVV10", "starting_structure": "a measured one from the Crystallography Open Database"}, "ground_state": {"method": "r²SCAN+rVV10", "program": "dft", "energy_above_hull_meV_per_atom": 460, "magnetic_order": "antiferromagnetic"}, "notes_on_the_results": {"notes": ["Electrons, whose edge lies at the zone-boundary point k = (0, 0.5, 0): 3.81 mₑ along b, 170 at 19° from the normal to the bc plane and 15000 normal to the ab plane, with a harmonic mean of 11.2. Their density-of-states mass, with all bands and valleys, is 10.6 mₑ. At the edge's own wavevector, the next band of its spin lies 1.71 eV higher. Among the states within 0.1 eV of the edge, that vertical distance falls to about 1.54 eV.", "Holes, whose edge lies at Γ: 9.27 mₑ along b, 150 at 20° from the normal to the bc plane and 380 normal to the ab plane, with a harmonic mean of 25.6. Their density-of-states mass, with all bands and valleys, is 12.6 mₑ. At the edge's own wavevector, the next band of its spin lies 0.70 eV lower. Among the states within 0.1 eV of the edge, that vertical distance falls to about 0.57 eV.", "HSE06 puts the valence top at zone-boundary point k = (0.5, 0, 0), so the holes' masses may differ from these.", "The gap of these bands, 1.09 eV, is well under HSE06's, 2.10, so their edges may be other states than the real ones, or have other shapes.", "The remaining notes are on the crystal's structure and ground state.", "Its volume ends 7% smaller than in the measured structure from which it began. The calculation leaves out thermal and zero-point expansion.", "Where a spin is spread over several atoms, as here, the gap in r²SCAN+rVV10 was typically about half of HSE06's in our tests."], "on_the_method": {"known_error": "We have no test on magnets or on crystals of molecules or on bands as narrow as its electrons' and holes', whose masses depend strongly on the functional, and whose real carriers often hop as small polarons."}}, "run_times": {"this_property": ["r²SCAN+rVV10 single point with band energies, 5 runs (52 atoms, 75 k-points, spin-polarised): from 42 s (bands at 2 k-points) to 3.0 min (bands at 56 k-points) on 16 vCPUs, summing to 11 min.", "BoltzTraP2, band interpolation and Boltzmann transport (52 atoms, 4 bands, 156 irreducible k-points): 2 s on 4 vCPUs (Intel Xeon).", "Together these used 3.0 vCPU-hours."]}}